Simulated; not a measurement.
{"formula": "Ca3Ni7B2", "space_group": "R-3m", "property": "electric field gradients and quadrupole couplings", "method": {"name": "r²SCAN", "program": "our DFT code", "known_error": "In our tests on 74 crystals, 83 quadrupole couplings of various elements lay typically 10% from the measured ones, and within 25% four times in five, though small ones can be far off."}, "notes": ["The gradients are for atoms at rest. Vzz is the tensor's principal value of largest size. A coupling is the size of eQVzz/h, for the isotope's tabulated quadrupole moment Q (Stone, IAEA, INDC(NDS)-0833, 2021). A site's number counts its element's sites in the structure's order."], "caution": "Some of these results are doubtful; see the notes after them.", "values": {"sites": {"Ca1": {"Vzz_1e21_V_per_m2": 5.38, "asymmetry": 0.0, "isotope": "43Ca", "quadrupole_coupling_size_MHz": 5.31, "highest_NQR_line_MHz": 1.14}, "Ca2": {"Vzz_1e21_V_per_m2": -0.65, "asymmetry": 0.0, "isotope": "43Ca", "quadrupole_coupling_size_MHz": 0.641, "highest_NQR_line_MHz": 0.137}, "Ni1": {"Vzz_1e21_V_per_m2": -3.53, "asymmetry": 0.0, "isotope": "61Ni", "quadrupole_coupling_size_MHz": 13.8, "highest_NQR_line_MHz": 6.91}, "Ni2": {"Vzz_1e21_V_per_m2": -2.26, "asymmetry": 0.56, "isotope": "61Ni", "quadrupole_coupling_size_MHz": 8.86, "highest_NQR_line_MHz": 4.66}, "B": {"Vzz_1e21_V_per_m2": -0.39, "asymmetry": 0.0, "Vzz_axis": "along c", "isotope": "11B", "quadrupole_coupling_size_MHz": 0.386, "highest_NQR_line_MHz": 0.193}}}, "structure": {"cell": {"a": 5.101, "c": 21.094}, "sites": [["Ca", "3a", 0, 0, 0], ["Ca", "6c", 0, 0, 0.1451], ["Ni", "3b", 0, 0, 0.5], ["Ni", "18h", 0.1624, 0.8376, 0.3979], ["B", "6c", 0, 0, 0.3304]], "relaxed_in": "r²SCAN", "starting_structure": "a measured one from the Crystallography Open Database"}, "ground_state": {"method": "r²SCAN", "program": "our DFT code", "energy_above_hull_meV_per_atom": 0, "magnetic_order": "none"}, "notes_on_the_results": {"notes": ["By Löwdin's projections, B's p orbital along the axis of Vzz holds 1.00 electrons, and the two across it 0.92 each on average. These counts move charge from anions to cations, so they compare only between sites with like neighbours, and to about 0.03 electron. In our tests an imbalance of under 0.2 electron followed the gradient poorly.", "The gradient at Ni1 and Ni2 is less sure than the known error says. In our repeats of gradients over 0.3 × 10²¹ V/m² that passed our other checks, our DFT code's and VASP's sizes differed by over a quarter at 17 of 48 sites of Ni and 12 of 44 of Ir, against 4% of all others.", "At Ca1, Ca2, Ni1 and Ni2, a coarser mesh of k-points may change the gradient by up to a quarter, or by 0.04 × 10²¹ V/m² where it is small."]}, "run_times": {"this_property": ["Our DFT code, r²SCAN single point with electric field gradients (12 atoms, 1,323 k-points): 11 s on 16 vCPUs (AMD EPYC).", "Our DFT code, r²SCAN single point with electric field gradients (12 atoms, 675 k-points): 20 s on 4 vCPUs (AMD EPYC).", "Our DFT code, r²SCAN single point (12 atoms, 675 k-points): 28 s on 4 vCPUs (AMD EPYC).", "Together these used 6.1 vCPU-minutes."]}}